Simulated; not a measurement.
{"formula": "AlCr2Te4", "space_group": "Fd-3m", "property": "relaxed structure and formation energy", "method": {"name": "r²SCAN+rVV10", "program": "dft"}, "notes": ["A learned potential took the relaxation's first steps, and DFT finished it. No distortion of lower symmetry was looked for, except any that an order of spins or orbitals brings, so the crystal may be unstable against one.", "The values with spin–orbit coupling rest on a further run, with no atom moved and the spins started along c. All the others leave it out.", "The hull is built from a list of measured and predicted phases of these elements, in the same method. Most of those were relaxed by a learned potential and then loosely by DFT, which in a few left the potential's cell as it was.", "In our tests the cohesive energies of 22 transition metals missed by 0.4 eV per atom on average, and a compound carries its elements' errors in proportion.", "The states at the Fermi level are averaged over about 0.1 eV.", "The formation energy is relative to fcc Al, antiferromagnetic bcc Cr and trigonal Te.", "Our list of phases has no other structure of this formula, so none was compared.", "r²SCAN+rVV10 can give a metal moments that are too large, or that the real one lacks, and can choose the wrong order."], "structure": {"origin_choice": 2, "cell": {"a": 11.471}, "sites": [["Al", "8a", 0.125, 0.125, 0.125], ["Cr", "16d", 0.5, 0.5, 0.5], ["Te", "32e", 0.2584, 0.2584, 0.2584]], "relaxed_in": "r²SCAN+rVV10", "before_relaxation": {"source": "a calculated one from the Alexandria database", "space_group": "Fd-3m", "origin_choice": 2, "cell": {"a": 11.539}, "sites": [["Al", "8a", 0.125, 0.125, 0.125], ["Cr", "16d", 0.5, 0.5, 0.5], ["Te", "32e", 0.2599, 0.2599, 0.2599]]}}, "values": {"formation_energy_eV_per_atom": -0.445, "energy_above_hull_meV_per_atom": 31, "cohesive_energy_eV_per_atom": 3.48, "band_gap_eV": 0.0, "states_at_fermi_level_per_eV_per_atom": 0.34, "unenhanced_sommerfeld_coefficient_mJ_per_K2_per_mol_of_atoms": 0.79, "density_g_per_cm3": 5.64, "volume_Å3_per_atom": 26.95, "magnetic_order": "ferromagnetic", "kind_of_order_is_decided_in_this_method": true, "net_moment_μB_per_formula_unit": 6.93, "formation_energy_with_spin_orbit_eV_per_atom": -0.436, "band_gap_with_spin_orbit_eV": 0.0, "states_at_fermi_level_with_spin_orbit_per_eV_per_atom": 0.35, "dimensions_of_bonding": 3, "is_polar": false, "nearest_neighbours_Å": {"Al–Te": 2.65, "Cr–Te": 2.77}, "neighbours": {"Al": "4 Te at 2.65 Å [AlTe₄ tetrahedron]", "Cr": "6 Te at 2.77 Å [CrTe₆ octahedron, angles 86 to 94°]", "Te": "1 Al at 2.65 Å and 3 Cr at 2.77 Å"}, "lowest_mixture_of_other_formulas": [{"formula": "Cr3Te4", "space_group": "C2/m", "share_of_atoms": 0.647, "formation_energy_eV_per_atom": -0.456, "structure_is_from": "the Materials Project"}, {"formula": "Al2Te3", "space_group": "P2_1/c", "share_of_atoms": 0.336, "formation_energy_eV_per_atom": -0.526, "structure_is_from": "the Materials Project"}, {"formula": "CrAl", "space_group": "Pm-3m", "share_of_atoms": 0.017, "formation_energy_eV_per_atom": -0.22, "structure_is_by_analogy": true}], "energy_above_that_mixture_meV_per_atom": 31}, "notes_on_the_results": {"notes": ["Through its 4 Te, Al shares corners with 12 Cr. Through its 6 Te, Cr shares edges with 6 Cr, and corners with 6 Al."], "on_the_method": {"known_error": "On compounds with a large volume per atom in our tests, it missed measured formation enthalpies by 0.06 eV per atom and volumes by 1.7% on average. Its competing phases and elements may have used any of our builds. Put on one zero, their energies agreed within 0.13 meV per atom in nine of ten, but about one magnetic run in fifty ended in another state."}}, "run_times": {"relaxation_and_ground_state": ["The learned potential PET-OMat, first guess at the structure, which DFT may not use (14 atoms): 15 s on 4 vCPUs (Intel Xeon).", "r²SCAN+rVV10 single point, 4 runs (14 atoms, spin-polarised): from 8 s (108 k-points, light settings) to 20 s (5×5×5 k-mesh, light settings) on 4 vCPUs, summing to 67 s.", "r²SCAN+rVV10 single point, 7 runs (spin-polarised): from 12 s (14 atoms, 6×6×6 k-mesh) to 49 s (28 atoms, 54 k-points, light settings) on 16 vCPUs, summing to 2.8 min.", "r²SCAN+rVV10 relaxation, 3 runs (spin-polarised): from 7 s (14 atoms, 5×5×5 k-mesh, 5 steps) to 71 s (28 atoms, 64 k-points, 6 steps) on 16 vCPUs, summing to 94 s.", "r²SCAN+rVV10 single point with band energies (14 atoms, 6×6×6 k-mesh, bands at 29 k-points, spin-polarised): 16 s on 16 vCPUs (AMD EPYC).", "r²SCAN+rVV10 single point with density of states (14 atoms, 4×4×4 k-mesh, 8×8×8 k-mesh for the density of states, spin-polarised): 11 s on 16 vCPUs (AMD EPYC).", "r²SCAN+rVV10+SOC single point with density of states (14 atoms, 4×4×4 k-mesh, 8×8×8 k-mesh for the density of states): 54 s on 16 vCPUs (AMD EPYC).", "Together these used 97 vCPU-minutes."]}}